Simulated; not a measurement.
{"formula": "MnAl2", "space_group": "Cmcm", "property": "surface energy and work function", "of": {"face": "(0 0 1)", "termination": "MnAl2, with MnAl2 at 1.88 Å beneath it as cut"}, "method": {"name": "r²SCAN on a slab", "program": "dft", "known_error": "In our r²SCAN tests on four faces of Fe and Ni, work functions were 0.25 to 1.0 eV too low, and Fe's mean surface energy matched measurement; other magnets' are untested."}, "notes": ["The slab was started in the crystal's magnetic order, and no other was tried at the face.", "The surface stress is rough: in our test on one face of a metal, it went from 0.8 to 1.9 N/m with the mesh and the thickness.", "The moments are sizes, for each element's outermost atoms, however deep those lie. Each is within a sphere whose radius is about 0.4 of its atom's shortest bond, so a change in that bond at the face changes the value by that alone.", "The cut breaks 26.6 Mn–Al (2.66 to 2.70 Å), 22.2 Al–Al (2.63 to 2.81 Å) and 4.4 Mn–Mn (2.85 Å) bonds per nm², for the two new faces together.", "The slab is bare and stoichiometric. A learned potential (PET-OMat) chose its cut and starting positions, from which r²SCAN relaxed it. A reconstruction may have been missed, and no other thickness was tried.", "The remaining notes are on the crystal's structure and ground state.", "r²SCAN can give a metal moments that are too large, or that the real one lacks, and can choose the wrong order."], "structure": {"cell": {"a": 3.745, "b": 12.027, "c": 3.76}, "sites": [["Mn", "4c", 0, 0.089, 0.25], ["Al", "4c", 0, 0.4238, 0.25], ["Al", "4c", 0, 0.7497, 0.25]], "relaxed_in": "r²SCAN", "starting_structure": "a calculated one from the Alexandria database", "slab": {"atoms": 36, "thickness_A": 11.3, "surface_cell": {"a": 3.75, "b": 12.03, "gamma": 90.0}}}, "values": {"surface_energy_J_per_m2": 1.66, "work_function_eV": 4.46, "tensile_surface_stress_averaged_over_directions_N_per_m": 2.0, "outer_atoms_move_out_from_slab_middle_A": {"Mn": -0.03, "Al": 0.07}, "moment_within_spheres_of_topmost_atoms_μB": {"Mn": 3.58}, "their_moment_within_spheres_in_the_crystal_μB": {"Mn": 2.96}}, "ground_state": {"method": "r²SCAN", "program": "dft", "energy_above_hull_meV_per_atom": 0, "magnetic_order": "antiferromagnetic"}, "run_times": {"this_property": ["The learned potential PET-OMat, first guess at the structure, which DFT may not use (12 atoms): 10 s on 4 vCPUs (AMD EPYC).", "The learned potential PET-OMat, screening and relaxations of candidate slabs, 3 runs (at most 96 atoms): from 35 s (1 face) to 2.9 min (13 faces) on 16 vCPUs (AMD EPYC), summing to 4.4 min.", "r²SCAN relaxation in a fixed cell, 3 runs (spin-polarised, cell with vacuum): from 16 s (12 atoms, 100 k-points, 5 steps) to 71 s (60 atoms, 21 k-points, 5 steps) on 16 vCPUs (AMD EPYC), summing to 1.8 min.", "r²SCAN single point, 6 runs (spin-polarised): from 16 s (12 atoms, 225 k-points, cell with vacuum) to 3.1 min (60 atoms, 44 k-points, cell with vacuum) on 16 vCPUs (AMD EPYC), summing to 6.4 min.", "Together these used 3.4 vCPU-hours.", "These runs were for 3 cuts of its faces together."]}}